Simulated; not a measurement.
{"formula": "Rb3MoH7", "space_group": "Fmm2", "property": "effective masses", "method": {"name": "r²SCAN without spin–orbit coupling or phonons, as the bare bands' conductivity masses, averaged over each edge's carriers at 300 K", "program": "The DFT code and BoltzTraP2 26.3.1", "known_error": "We have no test on magnets or on bands as narrow as its holes', whose masses depend strongly on the functional, and whose real carriers often hop as small polarons."}, "notes": ["A carrier's mass is the harmonic mean over directions.", "The distance to the next band is the least at one k-point, among the states within 0.1 eV of the edge.", "The moments are held in their order, which a real crystal may have lost at 300 K. Another order, even of nearly the same energy, can halve or double a heavy mass.", "Values are capped at 50 mₑ. A heavier mass is only rough, and the interpolation's noise can make it far too light.", "The remaining notes are on the crystal's structure and ground state.", "r²SCAN can choose the wrong magnetic order, or give one to a crystal that really has none."], "caution": "The crystal's structure or ground state is in some doubt; see the notes after the results.", "values": {"electron_mass_mₑ": 2.1, "electron_masses_by_direction_mₑ": {"along a": 1.6, "along b": 1.6, "along c": 5.0}, "electron_density_of_states_mass_mₑ": 2.6, "effective_density_of_conduction_states_at_300_K_per_cm3": 1e+20, "distance_to_the_next_conduction_band_of_its_spin_eV": 0.25, "hole_mass_mₑ": 32, "hole_masses_by_direction_mₑ": {"along b": 21, "along a": 22, "along c": "over 50"}, "hole_density_of_states_mass_mₑ": 22, "effective_density_of_valence_states_at_300_K_per_cm3": 2.7e+21, "distance_to_the_next_valence_band_of_its_spin_eV": 0.0}, "structure": {"cell": {"a": 8.992, "b": 9.353, "c": 8.77}, "sites": [["Rb", "4a", 0, 0, 0], ["Rb", "8b", 0.25, 0.25, 0.2337], ["Mo", "4a", 0, 0, 0.4784], ["H", "4a", 0, 0, 0.6855], ["H", "8c", 0, 0.2003, 0.4772], ["H", "8d", 0.1119, 0, 0.3123], ["H", "8d", 0.1925, 0, 0.5351]], "relaxed_in": "r²SCAN", "starting_structure": "a calculated one from the Alexandria database"}, "ground_state": {"method": "r²SCAN", "program": "dft", "energy_above_hull_meV_per_atom": 33, "magnetic_order": "antiferromagnetic"}, "notes_on_the_results": {"notes": ["Holes: 21.0 mₑ along b, 22.2 along a and 440 along c, with a harmonic mean of 31.6. Their density-of-states mass, with all bands and valleys, is 22.4 mₑ. At the edge's own wavevector, the next band of its spin lies 0.10 eV lower. Among the states within 0.1 eV of the edge, that vertical distance falls to zero.", "The magnetic cell is twice as large as the crystal's primitive cell. That folds the bands, so the next band can be the same one, brought from another wavevector.", "The remaining notes are on the crystal's structure and ground state.", "Without a U, the gap in r²SCAN of a compound with moments on an open d shell can be several times too narrow."]}, "run_times": {"this_property": ["r²SCAN single point with band energies, 5 runs (22 atoms, 108 k-points, spin-polarised): from 20 s (bands at 36 k-points) to 98 s (bands at 320 k-points) on 16 vCPUs (Intel Xeon), summing to 5.2 min.", "BoltzTraP2, band interpolation and Boltzmann transport (22 atoms, 8 bands, 307 irreducible k-points): 4 s on 4 vCPUs (Intel Xeon).", "Together these used 84 vCPU-minutes."]}}